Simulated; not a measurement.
{"formula": "Ca2PdPt2", "space_group": "Immm", "property": "orbital make-up of the electronic states", "method": {"name": "r²SCAN, with Löwdin's projections of the states", "program": "our DFT code", "known_error": "In our tests on 61 crystals, our DFT code and VASP agreed within 0.05 eV on a centre and 1 point on a share nine times in ten, but another choice of orbitals often changes a share by 10 to 60% of itself, and typically moves a centre by 0.1 eV, or by 0.3 for an early metal's d and 0.7 for a metal's p."}, "notes": ["Our DFT code projects the states on free atoms' orbitals, made orthogonal by Löwdin's method, and our own script averages over energy, so counts and shares are approximate.", "A shell's centre is the mean energy of the middle 80% of its filled states, over all its element's atoms, and its marks are the means around their 10% and 90% points. Its count includes its share of the bonds, so a formally empty shell has one too.", "Energies are from the Fermi level, and states are counted down to −12 eV. A shell may have gaps between its marks, so its centre is a mean and needn't be a level. Weight in a distant band can pull a mark far out, and the centre too.", "Densities of states are of both spins, and are converged to about 5%, except beside narrow peaks and in dips. Those at the Fermi level are averaged over about 0.1 eV, so beside a steep edge they take in its tail.", "The rest of the states lies in shells that aren't named, such as most elements' outer s, or in no orbital, as between the atoms. Most metals' empty p shells aren't projected on, so their neighbours' counts and shares take in part of that weight.", "The empty d shell of Ca is projected on for the shares, and not for the counts.", "The d shell of Ca is wide enough to take in part of the neighbours' states, so its weight at the Fermi level can be too high.", "These states are calculated without spin–orbit coupling, which would split Pt 5d."], "structure": {"cell": {"a": 4.529, "b": 5.43, "c": 8.485}, "sites": [["Ca", "4i", 0, 0, 0.3029], ["Pd", "2b", 0, 0.5, 0.5], ["Pt", "4g", 0, 0.2588, 0]], "relaxed_in": "r²SCAN", "starting_structure": "a calculated one from the Alexandria database"}, "values": {"filled_shells": {"Pd 4d": {"electrons_per_atom": 9.5, "centre_eV": -2.72, "lower_mark_eV": -4.5, "upper_mark_eV": -1.3}, "Pt 5d": {"electrons_per_atom": 9.3, "centre_eV": -3.01, "lower_mark_eV": -4.5, "upper_mark_eV": -1.2}}, "states_at_the_fermi_level_per_eV_per_atom": 0.36, "mean_states_per_eV_per_atom_in_ranges_from_the_fermi_level": {"−1.5 to 0 eV": 0.74, "−0.3 to 0 eV": 0.43, "0 to 0.3 eV": 0.36, "0 to 1.5 eV": 0.43}, "shares_at_the_fermi_level_percent": {"Pt 5d": 34, "Pd 4d": 20, "Ca 3d": 18, "the rest": 28}, "states_at_the_fermi_level_per_eV_per_atom_of_its_element": {"Ca 3d": 0.16, "Pd 4d": 0.37, "Pt 5d": 0.31}}, "ground_state": {"method": "r²SCAN", "program": "our DFT code", "energy_above_hull_meV_per_atom": 3, "magnetic_order": "none"}, "notes_on_the_results": {"notes": ["Within 1.5 eV of the Fermi level the density of states, per eV and atom and averaged over about 0.1 eV, is highest (1.85) at −1.30 eV. Within 1.5 eV of the Fermi level it is lowest (0.32) at +0.45 eV."]}, "run_times": {"this_property": ["Our DFT code, r²SCAN single point with density of states, 2 runs (5 atoms, 9×9×9 k-mesh, 17×17×17 k-mesh for the density of states): 16 to 25 s each on 16 vCPUs (AMD EPYC).", "Of these, the runs added for the analysis of the shells (methods run: r²SCAN) used 6.7 vCPU-minutes.", "Of these, the runs added for the analysis of the Fermi level (methods run: r²SCAN) used 4.3 vCPU-minutes.", "A calculation may also rest on runs that weren't added for it."]}}